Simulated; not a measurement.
{"formula": "Hg3VTe2F6", "space_group": "C2/m", "property": "band gap", "method": {"name": "HSE06, without phonons or spin–orbit coupling, but for the values that name the coupling", "program": "dft", "known_error": "In our tests on 44 magnetic insulators of 3d metals, HSE06 missed the measured gap, mostly an edge of absorption, by 0.7 eV on average, and was usually too wide."}, "notes": ["The least direct gap is taken within one spin.", "HSE06's band edges were sought on its k-mesh, at points where the ground state's bands lie at or near their edges, and where its own levels pointed to a narrower gap. So a place that symmetry doesn't fix is usually taken from those bands, and is only rough.", "Excitations within a partly filled d shell can absorb light far below this gap.", "That is with the moments along c, and is only an estimate, since a magnet's band edges may be other states in the two methods.", "Coordinates of k are in the reciprocal axes of the conventional cell.", "The remaining notes are on the crystal's structure and ground state.", "r²SCAN+U can choose the wrong magnetic order, or give one to a crystal that really has none.", "A U can give moments to a compound with one d electron that really has none, as it does the metal SrVO₃, and VO₂, whose ions really pair."], "caution": "The crystal's structure or ground state is in some doubt; see the notes after the results.", "values": {"band_gap_eV": 3.07, "gap_type": "indirect, but nearly direct", "valence_top_at": "Γ", "conduction_bottom_at": "near k = (0.27, 0.41, −0.45)", "least_direct_gap_eV": 3.1, "least_direct_gap_at": "near k = (0, 0.41, 0.5)", "band_gap_with_spin_orbit_eV": 3.06, "sizes_of_the_largest_moments_within_atomic_spheres_μB": {"V": 0.79}}, "structure": {"cell": {"a": 13.474, "b": 7.144, "c": 5.197, "beta": 100.92}, "sites": [["Hg", "2a", 0, 0, 0], ["Hg", "4f", 0.25, 0.25, 0.5], ["V", "2d", 0, 0.5, 0.5], ["Te", "4i", 0.2012, 0, 0.1134], ["F", "4i", 0.3963, 0, 0.6953], ["F", "8j", 0.0677, 0.312, 0.7059]], "relaxed_in": "r²SCAN+U (U = 1 eV on V)", "starting_structure": "a calculated one from the Alexandria database"}, "ground_state": {"method": "r²SCAN+U", "program": "dft", "energy_above_hull_meV_per_atom": 0, "band_gap_eV": 1.35, "band_gap_with_spin_orbit_eV": 1.34, "magnetic_order": "ferromagnetic", "kind_of_order_is_decided_in_this_method": false}, "notes_on_the_results": {"notes": ["Both edges belong to the majority spin.", "The gap with spin–orbit coupling is HSE06's, less the 0.01 eV that the coupling takes from the gap in r²SCAN+U on this structure.", "The remaining notes are on the crystal's structure and ground state.", "The magnetic order is undecided, since the lowest states are too close to rank with confidence.", "The gap depends on the order: in r²SCAN+U and on the same k-points, another state, with opposed spins and no net moment, has a gap that is 0.08 eV wider."]}, "run_times": {"this_property": ["HSE06 single point with band energies (12 atoms, 30 k-points, bands at 7 k-points, spin-polarised): 72 s on 16 vCPUs (Intel Xeon)."]}}